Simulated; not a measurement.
{"formula": "PdPt9Ga2", "space_group": "P4/mmm", "property": "optical response and colour of a metal", "method": {"name": "r²SCAN", "program": "dft", "known_error": "In our tests on 21 metals, its reflectance near 633 nm missed the measured one by 4 percentage points in the median, but by 19 to 28 in copper, TiN and AuAl₂, and in an earlier test by 38 in VN."}, "notes": ["The spectrum is that of independent particles, without local fields or spin–orbit coupling. The free electrons' damping isn't calculated, but taken as 0.1 eV. The transitions between bands are smeared by 0.1 eV, and their lifetimes, which would smooth peaks and dips, are left out.", "A reflectance is a flat surface's at normal incidence, and the colour is that of its mirror reflection in daylight. They and ε are means over polarisations. The film is free-standing and has that mean ε, and the sunlight is AM1.5G. The sphere is far smaller than the wavelength, and a value for a range is a mean over photon energy.", "The lowest plasmon is taken as the first energy at which ε₁ rises through zero with an ε₂ under 2, or under 5 if that zero is sharp."], "structure": {"cell": {"a": 3.933, "c": 11.651}, "sites": [["Pd", "1a", 0, 0, 0], ["Pt", "1c", 0.5, 0.5, 0], ["Pt", "2e", 0, 0.5, 0.5], ["Pt", "2h", 0.5, 0.5, 0.3355], ["Pt", "4i", 0, 0.5, 0.1708], ["Ga", "2g", 0, 0, 0.3309]], "relaxed_in": "r²SCAN", "starting_structure": "a calculated one from the Alexandria database"}, "values": {"unscreened_plasma_energy_of_free_electrons_eV": 4.16, "least_unscreened_plasma_energy_over_polarisations_eV": 3.69, "polarisation_of_plasmon_and_onset": "across c", "lowest_plasmon_eV": null, "interband_onset_eV": null, "reflectance_percent": {"450 nm": 60, "550 nm": 65, "633 nm": 65, "650 nm": 65}, "permittivity_at_633_nm": {"ε1": -9.2, "ε2": 28}, "interband_ε2": {"0.5 eV": 121, "0.75 eV": 82, "1 eV": 48, "1.25 eV": 41, "1.5 eV": 33, "2 eV": 27, "3 eV": 13, "5 eV": 5.9}, "plasmonic_quality_−ε1/ε2_at_633_nm": 0.33, "colour_CIELAB": {"L*": 84, "a*": -1, "b*": 4, "C*": 4}, "sunlight_absorbed_by_an_opaque_piece_percent": 32, "daylight_through_a_10_nm_film_percent": 17, "width_of_hyperbolic_range_eV": 0.0, "absorption_of_a_small_sphere_in_water_um2_per_um3": {"400 to 700 nm": 14, "700 to 1350 nm": 3.7}, "mean_interband_ε2_from_800_to_2500_nm": 60}, "ground_state": {"method": "r²SCAN", "program": "dft", "energy_above_hull_meV_per_atom": 26, "magnetic_order": "none"}, "notes_on_the_results": {"notes": ["The free electrons' plasma energy is 4.16 eV (4.4 across c and 3.7 along c). The plasmon is given for light polarised across c, where the crystal conducts best. That polarisation's ε₁ first rises through zero at 5.73 eV, but with an ε₂ of 5.4 that is too damped to count as a plasmon. That polarisation has no plasmon up to 24 eV.", "For light polarised across c, the ε₂ of the transitions between bands is already over 1 at 0.3 eV, the lowest energy that is looked at, so no onset is given.", "At 633 nm, depending on the polarisation, it reflects 64% across c and 68% along c, a contrast of 4 points.", "The absorption of a small sphere of it in water has no strong, clear peak between 0.5 and 5 eV, but rises to 79 μm² per μm³ by 5 eV. The sphere's plasmon needs ε₁ near −3.5 and a small ε₂.", "From 6.95 eV to 7.09 eV, ε₁ is negative for one polarisation and positive for another, and that is the widest of several such stretches. But to count as hyperbolic it has to be larger in size than ε₂ in both, and no such range is 0.05 eV wide. Within that stretch it comes nearest at 7.02 eV, where ε is 0.14 + 5.7i across c and −0.14 + 5.7i along c."]}, "run_times": {"this_property": ["r²SCAN single point with independent-particle optics (12 atoms, 324 k-points, 162-point k-mesh for the optics, 212 bands, k·p interpolation between the k-points): 3.1 min on 4 vCPUs (AMD EPYC)."]}}